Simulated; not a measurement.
{"formula": "C6H12CaMnO12", "space_group": "C2/c", "property": "effective masses", "method": {"name": "r²SCAN+U+rVV10 without spin–orbit coupling or phonons, as the bare bands' conductivity masses, averaged over each edge's carriers at 300 K", "program": "The DFT code and BoltzTraP2 26.3.1"}, "notes": ["A carrier's mass is the harmonic mean over directions.", "The distance to the next band is the least at one k-point, among the states within 0.1 eV of the edge.", "A density-of-states mass is that of one band with both spins which would hold as many carriers.", "The moments are held in their order, which a real crystal may have lost at 300 K. Another order, even of nearly the same energy, can halve or double a heavy mass.", "Values are capped at 50 mₑ. A heavier mass is only rough, and the interpolation's noise can make it far too light.", "These masses can depend strongly on the U, and with the same U two codes differed by a quarter in one of our tests. Real carriers in such a crystal may hop as small polarons, which are left out.", "Coordinates of k are in the reciprocal axes of the conventional cell.", "The remaining notes are on the crystal's structure and ground state.", "In our tests on oxides of divalent Mn or Ni, the gap in r²SCAN with a U was mostly too narrow, by up to 1.8 eV.", "r²SCAN+U+rVV10 can choose the wrong magnetic order, or give one to a crystal that really has none."], "caution": "Some of these results are doubtful; see the notes after them.", "structure": {"cell": {"a": 13.504, "b": 7.529, "c": 13.165, "beta": 119.27}, "sites": [["Ca", "4e", 0, 0.117, 0.25], ["Mn", "4c", 0.25, 0.25, 0], ["H", "8f", 0.0344, 0.1983, 0.9738], ["H", "8f", 0.0952, 0.3055, 0.0904], ["H", "8f", 0.119, 0.3872, 0.6246], ["H", "8f", 0.1482, 0.3231, 0.445], ["H", "8f", 0.1647, 0.1406, 0.5087], ["H", "8f", 0.2542, 0.3399, 0.7442], ["C", "8f", 0.1248, 0.175, 0.7348], ["C", "8f", 0.1559, 0.4912, 0.2869], ["C", "8f", 0.1639, 0.3553, 0.717], ["O", "8f", 0.0702, 0.0771, 0.6478], ["O", "8f", 0.1088, 0.2155, 0.4478], ["O", "8f", 0.0992, 0.2763, 0.0201], ["O", "8f", 0.1089, 0.3516, 0.2323], ["O", "8f", 0.1484, 0.1224, 0.8361], ["O", "8f", 0.1993, 0.4943, 0.8965]], "relaxed_in": "r²SCAN+U+rVV10 (U = 1.7 eV on Mn)", "starting_structure": "a measured one from the Crystallography Open Database"}, "values": {"electron_mass_mₑ": 1.7, "electron_masses_by_direction_mₑ": {"along a": 1.1, "along b": 1.5, "normal to the ab plane": 3.8}, "electron_mass_within_layers_mₑ": 1.9, "electron_density_of_states_mass_mₑ": 1.3, "effective_density_of_conduction_states_at_300_K_per_cm3": 3.9e+19, "conduction_bottom_at": "Γ", "distance_to_the_next_conduction_band_of_its_spin_eV": 0.0, "distance_to_the_conduction_bottom_of_the_other_spin_eV": 0.03, "hole_mass_mₑ": 22, "hole_masses_by_direction_mₑ": {"at 8° from [101]": 9.4, "at 6° from [10−1]": "over 50", "along b": "over 50"}, "hole_mass_within_layers_mₑ": 17, "hole_density_of_states_mass_mₑ": 9.8, "effective_density_of_valence_states_at_300_K_per_cm3": 7.7e+20, "valence_top_at": "zone-boundary point k = (1, 0, 0)", "distance_to_the_next_valence_band_of_its_spin_eV": 0.0, "distance_to_the_valence_top_of_the_other_spin_eV": 1.69}, "ground_state": {"method": "r²SCAN+U+rVV10", "program": "dft", "energy_above_hull_meV_per_atom": 71, "magnetic_order": "ferromagnetic", "kind_of_order_is_decided_in_this_method": false}, "notes_on_the_results": {"notes": ["Holes, whose edge lies at the zone-boundary point k = (1, 0, 0): 9.41 mₑ at 8° from [101], 56 at 6° from [10−1] and 84 along b, with a harmonic mean of 22.0. Within the layers the mass runs from 9.56 mₑ along [101] to 84 along b, with a harmonic mean of 17.2, or 16.0 with the heavier counted as 50. Their density-of-states mass, that of one band with both spins which would hold as many carriers as all their valleys do, is 9.77 mₑ. At the edge's own wavevector, the next band of its spin lies 0.07 eV lower. Among the states within 0.1 eV of the edge, that vertical distance falls to zero. The other spin's edge lies about 1.69 eV lower.", "The remaining notes are on the crystal's structure and ground state.", "The magnetic order is undecided, since the lowest states are too close to rank with confidence.", "The gap depends on the order: in r²SCAN+U+rVV10 and on the same k-points, another state, with opposed spins and no net moment, has a gap that is 0.05 eV wider."], "on_the_method": {"known_error": "We have no test on magnets or on bands as narrow as its holes', whose masses depend strongly on the functional and the U, and whose real carriers often hop as small polarons."}}, "run_times": {"this_property": ["r²SCAN+U+rVV10 single point with band energies, 5 runs (64 atoms, 75 k-points, spin-polarised): from 52 s (bands at 33 k-points) to 2.9 min (bands at 320 k-points) on 16 vCPUs (AMD EPYC), summing to 11 min.", "BoltzTraP2, band interpolation and Boltzmann transport (64 atoms, 8 bands, 403 irreducible k-points): 3 s on 4 vCPUs (Intel Xeon).", "Together these used 2.9 vCPU-hours."]}}